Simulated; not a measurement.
{"formula": "Ca3Fe2Si3O12", "space_group": "Ia-3d", "property": "a calculation that gave no result", "of": "relaxed structure and ground state", "method": {"name": "MS2", "program": "VASP 6.6.1", "in_general": "The crystal is relaxed with density functional theory in VASP, a plane-wave PAW code, using MS2, a meta-GGA functional, with spin. DFT starts from a learned potential's guess (PET-MAD or PET-OMat) where that lies near the starting structure, and from the starting structure too where the guess goes far. A few collinear magnetic orders are tried wherever a moment survives, and the relaxation keeps the starting symmetry unless such an order lowers it. All this is at 0 K, for perfectly ordered crystals, without zero-point energy, spin–orbit coupling, a Hubbard U or long-range dispersion forces. VASP gives the energies, forces and stresses, and our own optimiser moves the atoms and the cell, with the stress corrected for the finite cutoff. In our tests, runs on one structure settled in states up to 0.17 eV per atom apart, and volumes were up to 8% too small."}, "notes": ["Its times may leave out other runs that it had begun."], "structure": {"relaxed_in": null, "starting_structure": "a measured one from the Crystallography Open Database", "before_relaxation": {"space_group": "Ia-3d", "cell": {"a": 12.064}, "sites": [["Ca", "24c", 0.125, 0, 0.25], ["Fe", "16a", 0, 0, 0], ["Si", "24d", 0.375, 0, 0.25], ["O", "96h", 0.0393, 0.0486, 0.6554]]}}, "notes_on_the_results": {"notes": ["It was stopped before it finished."]}, "run_times": {"this_calculation": ["The learned potential PET-OMat, first guess at the structure, which DFT may not use (80 atoms): 8 s on 4 vCPUs (Intel Xeon).", "VASP, MS2 single point (80 atoms, 2×2×2 k-mesh, spin-polarised, light settings): 39 min on 16 vCPUs (AMD EPYC).", "The learned potential PET-OMat, finite-difference Hessian to precondition DFT's relaxation (80 atoms): 14 s on 4 vCPUs (AMD EPYC).", "VASP, MS2 relaxation, unfinished (80 atoms, 2×2×2 k-mesh, spin-polarised): 5.0 h on 32 vCPUs (AMD EPYC).", "Together these used 170 vCPU-hours."]}}